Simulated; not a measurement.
{"formula": "Sc2RhZn", "space_group": "Fm-3m", "property": "Bader charges", "method": {"name": "r²SCAN, with Bader's analysis of the density", "program": "our DFT code", "known_error": "In our tests on over 100 crystals, our DFT code's and VASP's mean charges of an element differed by 0.01 e in the median, and by about 0.3 e at most, in perchlorates, where our DFT code's match a calculation with all the electrons."}, "notes": ["A Bader charge is not an oxidation state: in a salt it's usually smaller, and in an alloy it also counts how the atoms share the space.", "Our own script averages the atoms' charges, and gives any maximum of the density on a bond between two like atoms of a non-metal or metalloid to those atoms.", "Electrons between the atoms, as in an electride, count as an atom's unless the density has a maximum there."], "values": {"mean_charges_e": {"Sc": 1.53, "Rh": -2.08, "Zn": -0.97}, "mean_basin_volumes_Å3": {"Sc": 11.0, "Rh": 27.4, "Zn": 20.3}}, "structure": {"cell": {"a": 6.535}, "sites": [["Sc", "8c", 0.25, 0.25, 0.25], ["Rh", "4a", 0, 0, 0], ["Zn", "4b", 0.5, 0.5, 0.5]], "relaxed_in": "r²SCAN", "starting_structure": "a calculated one from the Alexandria database"}, "ground_state": {"method": "r²SCAN", "program": "our DFT code", "energy_above_hull_meV_per_atom": 39, "magnetic_order": "none"}, "notes_on_the_results": {"notes": ["The remaining notes are on the crystal's structure and ground state.", "Another structure of this formula, one built by analogy with a form of Sc₂RhCu, in space group Pmma, lies 30 meV per atom below the crystal."]}, "run_times": {"this_property": ["Our DFT code, r²SCAN single point with Bader charges (4 atoms, 15×15×15 k-mesh): 7 s on 4 vCPUs (AMD EPYC)."]}}